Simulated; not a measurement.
{"formula": "KPrS2", "space_group": "R-3m", "property": "electronic permittivity and Born charges", "method": {"name": "HSE06 perturbation theory, with the ions held, on the structure from r²SCAN+rVV10", "program": "our DFT code", "known_error": "In our tests of HSE06 on 19 crystals without moments, the electronic permittivity was typically 2% from the measured one, and at worst 35% too low, but no tested crystal had 4f in the core."}, "notes": ["The indices and the reflectance, at normal incidence, hold well below the gap and above the vibrations, and the polarisability is by Clausius and Mossotti's relation. A single permittivity is a mean over directions, and the single index and the reflectance follow from the mean electronic permittivity. The principal indices are listed lowest first, and the birefringence is their spread.", "Tensors have x along a and y in the plane of a and b, and a Born tensor is that of the atom at its site's listed position, with a row for each direction of the field.", "The structure's stability wasn't tested in HSE06.", "The remaining notes are on the crystal's structure and ground state.", "Pr is calculated as trivalent, with its 4f electrons held in the core, so their moment and levels are left out. Its PAW file is pslibrary's, regenerated with an added f projector that was set by agreement with VASP.", "The gap in r²SCAN+rVV10 is usually too narrow, but the 4f levels that are left out, above all Pr's and Tb's, can really lie inside a wide gap, and make the real one narrower still."], "caution": "Some of these results are doubtful; see the notes after them.", "values": {"electronic_permittivity": 4.41, "refractive_index": 2.1, "principal_refractive_indices": [1.923, 2.182, 2.182], "birefringence": 0.259, "reflectance_below_the_gap": 0.126, "electronic_polarisability_Å3_per_formula_unit": 14.2, "electronic_permittivity_tensor": [[4.76, 0, 0], [0, 4.76, 0], [0, 0, 3.7]], "born_charges_e": [{"site": "K", "mean": 1.24, "tensor": [[1.03, 0, 0], [0, 1.03, 0], [0, 0, 1.64]]}, {"site": "Pr", "mean": 3.63, "tensor": [[4.42, 0, 0], [0, 4.42, 0], [0, 0, 2.07]]}, {"site": "S", "mean": -2.43, "tensor": [[-2.72, 0, 0], [0, -2.72, 0], [0, 0, -1.86]]}]}, "structure": {"cell": {"a": 4.206, "c": 21.872}, "sites": [["K", "3a", 0, 0, 0], ["Pr", "3b", 0, 0, 0.5], ["S", "6c", 0, 0, 0.2375]], "relaxed_in": "r²SCAN+rVV10", "starting_structure": "a measured one from the Crystallography Open Database"}, "ground_state": {"method": "r²SCAN+rVV10", "program": "our DFT code", "energy_above_hull_meV_per_atom": 0, "magnetic_order_without_4f_moments": "none"}, "notes_on_the_results": {"notes": ["The field's k-mesh was a little too coarse. So HSE06's response is corrected by two thirds of the change that r²SCAN shows from that mesh to a converged one, since HSE06's electronic permittivity changed by about that share in our tests. Uncorrected, the mean electronic permittivity is 4.33.", "The remaining notes are on the crystal's structure and ground state.", "Learned potentials relaxed some other structures of this formula and put them higher, and DFT didn't calculate them, so one may still be lower."]}, "run_times": {"this_property": ["Our DFT code, HSE06 single point (4 atoms, 49 k-points): 14 s on 16 vCPUs (Intel Xeon).", "Our DFT code, HSE06 DFPT permittivity and Born charges with their ground state (4 atoms, 49 k-points): 87 s on 16 vCPUs (AMD EPYC).", "Our DFT code, r²SCAN DFPT permittivity and Born charges with their ground state, 2 runs (4 atoms): 28 s (49 k-points) and 2.2 min (196 k-points, 256-point k-mesh for the field's response in a reduced basis, 672-point k-mesh for the sum of the electric susceptibility) on 4 vCPUs (AMD EPYC).", "Together these used 38 vCPU-minutes."]}}